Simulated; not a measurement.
{"material": "amorphous SiO₂/largely crystalline HfO₂ with an oxide layer of 75% U and 25% Al", "family": "dipole layers between amorphous silica and largely crystalline hafnia", "design": {"dopant": "U", "codopant": "Al", "share": 25}, "added_cations_1e14_per_cm2": {"Al": 1.81, "U": 5.44}, "method": "Learned potentials made this structure. NEP89 quenched the two films, and PET-MAD relaxed them, and then, with every mass set to 25 u, melted the middle of the stack at 5000 K, held it at 3200 K for 4.5 ps, cooled it to 1400 K in 9 ps and then to 100 K, and relaxed it. r²SCAN at 500 eV (PAW, Γ point, dipole correction) then relaxed it for up to 12 steps, towards 0.12 eV/Å. Atoms tagged 0 stayed where the potentials put them, and those tagged 2 moved as one body. The undoped stacks' and crystalline oxides' values were calculated beforehand in the DFT code, with the same PAW files. A threshold shift is the vacuum step of a blank, which is the same stack with a layer of HfO₂, less this stack's.", "check_against_measurements": "This method missed its check: for six elements, differences between mean shifts were 0.32 V off, where 0.25 was allowed and predicting no change gives 0.44. That supports a large change's direction, and not its size. The other quantities are unchecked. Measured with Al alone, in other stacks: +40 mV for each 10¹⁴/cm² (Suarez-Segovia et al., IEEE Electron Device Letters), and +0.12 V for 0.56 nm of its oxide (Zheng et al., IEEE Transactions on Electron Devices, 2022). No measured shift was compared for U.", "limits": "There is no silicon channel, gate metal or fixed charge, and the layer was put at the interface by hand. The potentials have no explicit long-range electrostatics. PET-MAD's energies favour large dipoles more than r²SCAN's do, so it probably exaggerates differences between layers. The slab's free faces can set its gap. The melt's height is fixed by an assumed volume for each oxide, which the added thickness mostly repeats.", "note": "This is one small glass. Its step scatters from glass to glass by 0.6 to 1.2 V, depending on the layer, so only the mean of many is a prediction. A state's shares are as the DFT code divides it among the atoms, and another division would give other shares.", "zero_of_the_shifts": "The blank only adds HfO₂ to HfO₂, which should shift nothing, yet its vacuum step lies 0.26 ± 0.05 V from that of the stack with no layer, for an unknown cause. So the zero of these shifts is unsure by about that much, and those from the blank were mostly more negative than the measured ones. This layer's mean shift is negative from the blank and positive from the stack with no layer, so the calculation doesn't show which way it moves a threshold.", "threshold_shift_of_all_cells_V": {"mean": -0.113, "standard_error": 0.063, "cells": 118, "mean_from_the_stack_with_no_layer": 0.161}, "r2SCAN": {"vacuum_step_hafnia_less_silica_eV": -1.775, "slab_gap_eV": 1.098, "highest_filled_state_shares": {"Si": 0.04, "O": 0.95, "Hf": 0.0, "U": 0.01, "Al": 0.01}, "lowest_empty_state_shares": {"Si": 0.0, "O": 0.11, "Hf": 0.0, "U": 0.89, "Al": 0.0}, "threshold_shift_V": -0.308, "largest_force_left_eV_per_angstrom": 0.118, "dopants": {"Al": {"effective_coordination_number": 3.89, "oxygen_bond_angstrom": 1.762, "share_of_its_oxygens_on_Si": 0.62, "share_of_its_oxygens_on_Hf": 0.12}, "U": {"effective_coordination_number": 4.05, "oxygen_bond_angstrom": 1.983, "share_of_its_oxygens_on_Si": 0.32, "share_of_its_oxygens_on_Hf": 0.32}}, "Si_O_Si_bridges": 40, "oxygens_on_one_Si": 16, "O_O_bonds": 0}, "structure_from_the_learned_potentials": {"cell_angstrom": [10.5, 10.5, 30.0], "elements": "Si Si Si O O Si O Si O O O O O Si O Si O Si O O O Si O O Si O O O O O Si Si Si O Si Si O Si O O O O Si O Si O O O O O Si Si O O O Si Si O O O Si O O Si O O O O O O O O Hf O O O Hf O O O O O O O O O O O Hf Hf O O O O Hf O Hf Hf Hf Hf Hf O O O O Hf O Hf O Hf Hf O O O O Hf O O Hf O Hf Hf Hf O O Hf Hf O Hf Hf O O O O Hf O O O O O O O O O O O O U O O Al O O O O O O O O O Al O U U O O U O U O O U O", "tags": "10000010011110101010001000001111110011000001101000111111111011110110100012221221221222211111122111212121121212221121112221122111221221211122122111111111111111111111111111111", "positions_angstrom": [[3.457, 4.717, 11.161], [4.351, 6.326, 8.831], [2.448, 8.462, 7.982], [2.838, 4.144, 6.142], [7.627, 9.33, 5.284], [5.653, 1.527, 7.732], [5.071, 0.796, 9.049], [7.677, 0.293, 5.979], [6.146, 0.677, 6.412], [0.614, 4.236, 13.285], [8.788, 4.516, 14.407], [3.972, 6.08, 10.397], [7.553, 8.333, 12.32], [7.079, 5.138, 6.085], [2.812, 8.54, 12.532], [1.261, 4.443, 6.392], [2.185, 4.15, 10.325], [0.442, 7.311, 6.333], [4.612, 9.22, 10.695], [1.574, 8.473, 6.599], [0.241, 3.421, 5.591], [9.214, 2.897, 5.907], [9.09, 2.822, 12.303], [8.537, 1.519, 5.248], [8.112, 7.9, 5.914], [5.745, 7.101, 8.673], [7.882, 7.853, 7.535], [10.353, 6.924, 7.784], [10.037, 3.846, 10.091], [5.173, 8.1, 13.198], [0.123, 7.525, 9.27], [6.74, 8.013, 13.651], [7.224, 4.959, 14.353], [0.585, 6.182, 10.072], [7.291, 6.694, 8.525], [4.309, 4.074, 6.821], [5.601, 9.402, 18.929], [4.335, 9.146, 12.303], [3.362, 9.729, 8.33], [4.557, 2.524, 7.133], [8.149, 4.062, 5.523], [8.451, 0.153, 7.397], [8.473, 1.536, 8.265], [9.477, 8.387, 9.927], [3.965, 10.337, 9.692], [7.405, 5.312, 7.676], [1.445, 8.454, 9.23], [3.285, 7.091, 7.897], [7.002, 2.208, 8.335], [9.685, 7.836, 5.48], [2.813, 3.725, 16.454], [9.788, 2.458, 10.841], [7.841, 6.459, 10.011], [2.972, 5.215, 12.638], [4.607, 0.196, 12.835], [9.754, 3.459, 13.668], [1.574, 0.593, 11.599], [9.074, 1.431, 9.797], [1.748, 2.519, 16.508], [4.376, 4.826, 8.255], [1.851, 5.136, 13.763], [4.522, 3.536, 11.378], [1.834, 0.341, 13.214], [0.836, 4.658, 9.598], [0.984, 4.418, 8.012], [2.854, 0.6, 10.609], [1.471, 6.692, 14.109], [9.368, 2.627, 7.505], [7.554, 7.766, 20.618], [7.318, 6.586, 5.35], [1.026, 5.926, 5.754], [5.529, 4.662, 5.895], [0.722, 9.784, 20.626], [3.803, 6.393, 22.929], [6.29, 1.147, 24.688], [3.803, 9.893, 22.931], [6.513, 2.983, 20.199], [6.333, 6.394, 22.732], [1.086, 6.389, 22.753], [4.89, 4.575, 20.973], [6.29, 4.645, 24.686], [3.491, 1.14, 24.749], [5.675, 1.199, 20.984], [8.73, 8.141, 24.752], [1.045, 4.64, 24.709], [6.29, 8.15, 24.682], [9.06, 2.886, 22.937], [6.592, 1.604, 18.567], [6.549, 9.842, 20.623], [3.744, 8.293, 19.389], [4.99, 8.204, 21.091], [10.174, 2.264, 18.21], [2.538, 9.7, 20.018], [6.332, 9.9, 22.728], [2.342, 6.391, 24.332], [6.613, 7.23, 17.145], [9.171, 6.474, 20.462], [5.518, 5.671, 17.161], [10.178, 1.138, 23.232], [8.5, 1.022, 18.468], [7.583, 9.892, 24.316], [2.547, 6.75, 19.955], [1.087, 9.892, 22.751], [4.316, 6.473, 15.689], [10.115, 4.735, 21.052], [2.342, 2.889, 24.332], [9.632, 9.62, 13.893], [10.175, 4.638, 23.234], [1.284, 8.864, 15.395], [7.583, 6.391, 24.319], [2.342, 9.891, 24.333], [9.059, 9.889, 22.935], [10.284, 8.094, 21.131], [10.119, 0.282, 16.352], [6.335, 2.89, 22.729], [0.061, 2.973, 20.202], [5.544, 0.571, 16.282], [0.601, 9.801, 11.386], [7.583, 2.888, 24.318], [3.49, 8.141, 24.748], [4.921, 4.643, 23.213], [3.242, 4.985, 19.669], [6.098, 6.392, 20.655], [1.087, 2.885, 22.75], [3.806, 2.892, 22.933], [6.042, 9.172, 16.933], [6.07, 2.468, 16.75], [8.021, 1.894, 16.401], [4.92, 8.145, 23.21], [4.922, 1.143, 23.212], [0.106, 1.142, 21.033], [1.046, 8.142, 24.709], [8.729, 4.638, 24.75], [5.853, 3.917, 18.328], [10.176, 8.141, 23.234], [7.529, 5.095, 20.337], [0.081, 9.535, 18.647], [4.895, 6.392, 19.023], [1.046, 1.142, 24.709], [8.732, 1.137, 24.751], [8.325, 10.345, 20.029], [9.06, 6.39, 22.94], [3.489, 4.642, 24.747], [7.038, 6.546, 14.26], [10.058, 2.283, 14.773], [6.69, 1.96, 10.892], [7.575, 0.94, 13.483], [3.507, 1.005, 14.616], [1.477, 7.261, 17.3], [6.54, 4.453, 15.791], [0.117, 2.005, 16.489], [9.55, 6.826, 18.609], [3.064, 2.512, 13.778], [5.566, 2.309, 14.301], [1.887, 3.581, 19.796], [6.643, 4.281, 13.028], [6.935, 9.06, 14.91], [8.431, 2.584, 20.004], [4.139, 2.839, 16.256], [9.413, 7.445, 15.831], [8.562, 7.569, 11.149], [9.989, 7.308, 12.326], [2.722, 7.601, 15.798], [0.783, 8.584, 13.002], [3.941, 8.477, 17.353], [3.253, 4.776, 17.634], [10.011, 8.348, 17.236], [0.73, 1.9, 11.296], [8.514, 0.341, 14.99], [2.35, 4.717, 15.256], [3.656, 9.756, 15.157], [5.977, 2.348, 12.455], [7.99, 9.779, 17.282]]}, "structure_after_r2SCAN": {"cell_angstrom": [10.5, 10.5, 30.0], "elements": "Si Si Si O O Si O Si O O O O O Si O Si O Si O O O Si O O Si O O O O O Si Si Si O Si Si O Si O O O O Si O Si O O O O O Si Si O O O Si Si O O O Si O O Si O O O O O O O O Hf O O O Hf O O O O O O O O O O O Hf Hf O O O O Hf O Hf Hf Hf Hf Hf O O O O Hf O Hf O Hf Hf O O O O Hf O O Hf O Hf Hf Hf O O Hf Hf O Hf Hf O O O O Hf O O O O O O O O O O O O U O O Al O O O O O O O O O Al O U U O O U O U O O U O", "tags": "10000010011110101010001000001111110011000001101000111111111011110110100012221221221222211111122111212121121212221121112221122111221221211122122111111111111111111111111111111", "positions_angstrom": [[3.416, 4.713, 11.142], [4.351, 6.326, 8.831], [2.448, 8.462, 7.982], [2.838, 4.144, 6.142], [7.627, 9.33, 5.284], [5.653, 1.527, 7.732], [5.06, 0.822, 9.062], [7.677, 0.293, 5.979], [6.146, 0.677, 6.412], [0.486, 4.295, 13.175], [8.683, 4.562, 14.356], [3.952, 6.073, 10.4], [7.503, 8.366, 12.291], [7.079, 5.138, 6.085], [2.733, 8.542, 12.41], [1.261, 4.443, 6.392], [2.142, 4.143, 10.329], [0.442, 7.311, 6.333], [4.593, 9.214, 10.638], [1.574, 8.473, 6.599], [0.241, 3.421, 5.591], [9.214, 2.897, 5.907], [9.008, 2.854, 12.268], [8.537, 1.519, 5.248], [8.112, 7.9, 5.914], [5.745, 7.101, 8.673], [7.882, 7.853, 7.535], [10.353, 6.924, 7.784], [10.005, 3.851, 10.077], [5.098, 8.003, 13.068], [0.116, 7.526, 9.262], [6.643, 8.023, 13.583], [7.118, 4.991, 14.358], [0.552, 6.183, 10.08], [7.291, 6.694, 8.525], [4.309, 4.074, 6.821], [5.419, 9.364, 18.847], [4.278, 9.096, 12.225], [3.362, 9.729, 8.33], [4.557, 2.524, 7.133], [8.149, 4.062, 5.523], [8.451, 0.153, 7.397], [8.473, 1.536, 8.265], [9.466, 8.406, 9.897], [3.95, 10.359, 9.672], [7.405, 5.312, 7.676], [1.449, 8.44, 9.236], [3.285, 7.091, 7.897], [7.002, 2.208, 8.335], [9.685, 7.836, 5.48], [2.642, 3.751, 16.383], [9.748, 2.473, 10.834], [7.829, 6.461, 10.018], [2.935, 5.157, 12.643], [4.557, 0.125, 12.806], [9.653, 3.504, 13.624], [1.545, 0.615, 11.578], [9.058, 1.426, 9.803], [1.676, 2.469, 16.509], [4.376, 4.826, 8.255], [1.737, 5.151, 13.682], [4.466, 3.51, 11.355], [1.792, 0.3, 13.188], [0.806, 4.661, 9.586], [0.984, 4.418, 8.012], [2.827, 0.614, 10.595], [1.405, 6.732, 13.988], [9.368, 2.627, 7.505], [7.36, 7.736, 20.563], [7.318, 6.586, 5.35], [1.026, 5.926, 5.754], [5.529, 4.662, 5.895], [0.512, 9.761, 20.571], [3.606, 6.364, 22.86], [6.093, 1.117, 24.619], [3.606, 9.863, 22.862], [6.32, 2.956, 20.131], [6.135, 6.364, 22.662], [0.888, 6.36, 22.683], [4.712, 4.531, 20.906], [6.092, 4.615, 24.617], [3.293, 1.11, 24.68], [5.498, 1.168, 20.891], [8.532, 8.111, 24.683], [0.847, 4.61, 24.64], [6.093, 8.12, 24.612], [8.862, 2.857, 22.868], [6.425, 1.599, 18.465], [6.357, 9.806, 20.557], [3.544, 8.244, 19.365], [4.794, 8.178, 21.02], [9.985, 2.278, 18.121], [2.321, 9.645, 19.952], [6.134, 9.87, 22.658], [2.144, 6.361, 24.263], [6.361, 7.246, 17.02], [8.984, 6.462, 20.38], [5.299, 5.652, 17.096], [9.98, 1.108, 23.163], [8.323, 1.008, 18.401], [7.385, 9.862, 24.247], [2.375, 6.693, 19.908], [0.889, 9.862, 22.682], [4.106, 6.42, 15.591], [9.912, 4.719, 20.972], [2.144, 2.859, 24.262], [9.575, 9.668, 13.809], [9.977, 4.608, 23.165], [1.161, 8.909, 15.343], [7.385, 6.361, 24.25], [2.144, 9.861, 24.263], [8.862, 9.859, 22.866], [10.089, 8.067, 21.053], [9.968, 0.3, 16.282], [6.137, 2.86, 22.66], [-0.134, 2.96, 20.148], [5.062, 0.596, 16.345], [0.55, 9.834, 11.341], [7.385, 2.858, 24.249], [3.292, 8.111, 24.679], [4.724, 4.613, 23.144], [3.069, 4.936, 19.604], [5.917, 6.354, 20.602], [0.89, 2.855, 22.681], [3.608, 2.862, 22.864], [5.834, 9.157, 16.867], [5.88, 2.495, 16.686], [7.769, 1.812, 16.238], [4.723, 8.115, 23.141], [4.725, 1.113, 23.143], [-0.098, 1.118, 20.952], [0.848, 8.112, 24.64], [8.531, 4.608, 24.681], [5.614, 3.899, 18.265], [9.978, 8.111, 23.165], [7.342, 5.079, 20.238], [-0.139, 9.571, 18.582], [4.725, 6.371, 18.956], [0.849, 1.112, 24.64], [8.535, 1.107, 24.682], [8.116, 10.317, 19.935], [8.862, 6.36, 22.871], [3.291, 4.612, 24.678], [6.958, 6.578, 14.236], [9.952, 2.343, 14.752], [6.645, 2.01, 10.892], [7.588, 0.949, 13.316], [3.549, 0.871, 14.651], [1.269, 7.281, 17.244], [6.459, 4.482, 15.794], [0.027, 2.005, 16.446], [9.326, 6.848, 18.512], [3.105, 2.353, 13.742], [5.573, 2.106, 14.361], [1.695, 3.562, 19.718], [6.462, 4.258, 13.095], [6.755, 9.141, 14.804], [8.241, 2.557, 19.933], [4.044, 3.05, 16.09], [9.259, 7.496, 15.736], [8.508, 7.628, 11.102], [9.917, 7.366, 12.301], [2.564, 7.6, 15.763], [0.725, 8.617, 12.946], [3.718, 8.41, 17.325], [3.03, 4.818, 17.565], [9.831, 8.376, 17.171], [0.686, 1.923, 11.339], [8.402, 0.34, 14.882], [2.077, 4.707, 15.206], [3.689, 9.485, 15.011], [5.881, 2.341, 12.44], [7.789, 9.777, 17.175]]}, "run_times": ["melt and quench of 2 cells with the learned potential PET-MAD, 64 runs (173 atoms): 2,999 to 6,741 s each on 4 vCPUs (AMD EPYC, Intel Xeon).", "r²SCAN relaxation, 126 runs (173 atoms): 633 to 6,068 s each on 16 vCPUs (AMD EPYC, Intel Xeon).", "HSE06 single point, 4 runs (173 atoms): 687 to 966 s each on 16 vCPUs (AMD EPYC, Intel Xeon)."]}